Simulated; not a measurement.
{"material": "GaN with Be on 4.17% of the cation sites and Sn on 4.17% of the cation sites, stress-free", "series": ["GaN with 2 Be on cation sites and 2 X on cation sites, in a cell of 48 formula units, stress-free: the element X changes", "GaN with 2 X on cation sites and 2 Sn on cation sites, in a cell of 48 formula units, stress-free: the element X changes", "GaN with n Be on cation sites and n Sn on cation sites, in a cell of 48 formula units, stress-free: the number n changes"], "method": "Plane-wave PAW DFT in our DFT code, with static nuclei, in a neutral periodic cell of 48 formula units, Ga44Be2Sn2N48. Structures were searched with the learned potential PET-MAD, which also proposed the steps, and relaxed on r²SCAN+rVV10's forces at the k-point (¼, ¼, ¼). Values in r²SCAN, PBEsol and LDA are each relaxed again in that functional, on its own lattice, and HSE06's are single points on the r²SCAN+rVV10 structures. Energies, gaps and charges are taken on four k-points that include Γ, after a search for lower electronic states, which also tries spin in the main method, and in the others if the gap is narrow. A gap is between the last filled and the first empty level there, a defect's included. The smooth cutoff is centred at 570 eV, or 510 eV in HSE06. The cell's size and c/a are free, and it keeps its hexagonal or cubic shape. The cations are in one fixed quasi-random arrangement. Coordinations are Hoppe's effective ones, with their weighted bond lengths. The layered structure is the wurtzite's own cell, relaxed with each column's mean buckling held at zero, so it needn't be a minimum. Rock salt and zinc blende have a quasi-random arrangement of their own. Two cells' levels are lined up by the mean electrostatic potential at their N atoms. There is no vibrational, surface or interface energy.", "known_errors": ["The checks against measurements give mean differences, for r²SCAN+rVV10 unless another method is named. Our marks were set beforehand. A value's is in brackets, and changes between compositions or stresses have to be within 50% of their size, with 80% going the right way.", "The lattice constant a, against AlScN and GaScN films: 0.8% off on 13 values (mark 1%); the changes are 31% off; 9 of 9 go the right way. This met our marks.", "The ratio c/a, against AlScN, AlBN, GaScN and ZnMgO films: 0.9% off on 20 values (mark 1.5%); the changes are 33% off; 12 of 12 go the right way. This met our marks.", "The HSE06 gap, against AlScN, AlBN, AlYN and ZnMgO films: 12% off on 13 values (mark 10%); the changes are 39% off; 7 of 8 go the right way. This missed our marks.", "The dopant's share past which rock salt is lower than wurtzite, against where it first appears in films: 33% off on 4 values (mark 25%). This missed our marks. It's 49% against 35 to 40% in AlScN, 37% against 58% in ZnMgO, and 19% against 30% in AlCrN.", "Other dopants weren't checked, nor the effects of vacancies or strain.", "VASP's r²SCAN+rVV10 differs by 1% on 7 energies (of 339 meV per formula unit on average).", "In undoped crystals, on 33 energies (of 350 meV per formula unit on average), the differences from the RPA are 3% for r²SCAN+rVV10, 5% for r²SCAN, 9% for PBEsol, 6% for LDA and 4% for HSE06.", "A doped cell's stress-free phases are searched twice, the second time harder. So a lower form may remain.", "Another quasi-random arrangement of the dopants changed 36 energies between phases by 5% on average, and 27 meV per formula unit at most."], "energy_over_the_wurtzite_phase_meV_per_formula_unit": {"layered hexagonal (held flat)": {"r²SCAN+rVV10": 465.3, "r²SCAN": 469.0, "PBEsol": 444.9, "LDA": 463.0, "HSE06": 464.2, "methods_agree_on_the_sign": "yes"}, "rock salt": {"r²SCAN+rVV10": 857.3, "r²SCAN": 908.5, "PBEsol": 825.4, "LDA": 844.9, "HSE06": 917.0, "methods_agree_on_the_sign": "yes"}, "zinc blende": {"r²SCAN+rVV10": 20.9, "r²SCAN": 21.2, "PBEsol": 18.5, "LDA": 18.0, "HSE06": 26.2, "methods_agree_on_the_sign": "yes"}}, "lowest_of_these": {"r²SCAN+rVV10": "wurtzite", "r²SCAN": "wurtzite", "PBEsol": "wurtzite", "LDA": "wurtzite", "HSE06": "wurtzite"}, "changes": {"from": "GaN, stress-free", "the layered hexagonal (held flat) phase's energy over the wurtzite phase's, in meV per formula unit": {"r²SCAN+rVV10": -24.9, "r²SCAN": -26.4, "PBEsol": -23.2, "LDA": -24.0, "HSE06": -25.5, "methods_agree_on_the_sign": "yes"}, "the rock salt phase's energy over the wurtzite phase's, in meV per formula unit": {"r²SCAN+rVV10": -34.0, "r²SCAN": -38.6, "PBEsol": -35.1, "LDA": -35.7, "HSE06": -38.1, "methods_agree_on_the_sign": "yes"}, "the zinc blende phase's energy over the wurtzite phase's, in meV per formula unit": {"r²SCAN+rVV10": 7.2, "r²SCAN": 7.2, "PBEsol": 6.9, "LDA": 7.2, "HSE06": 7.3, "methods_agree_on_the_sign": "yes"}, "the wurtzite phase's gap, in eV": {"r²SCAN+rVV10": -0.22, "r²SCAN": -0.21, "PBEsol": -0.2, "LDA": -0.24, "HSE06": -0.23, "methods_agree_on_the_sign": "yes"}, "the wurtzite phase's last filled and first empty levels, in eV": {"HSE06": [0.08, -0.16]}}, "phases": {"wurtzite": {"search": "PET-MAD relaxed 51 starts, of which 51 kept this phase, and r²SCAN+rVV10 refined 2.", "r²SCAN+rVV10": {"a_A": 3.176, "c_A": 5.171, "c_over_a": 1.628, "mean_u": 0.3768, "least_and_most_buckling_of_a_column_A": [0.57, 0.72], "volume_per_cation_site_A3": 22.59, "by_element": {"Ga": {"coordination": 4.0, "bond_A": 1.944, "bader_charge_e": 1.66}, "Be": {"coordination": 4.0, "bond_A": 1.82, "bader_charge_e": 1.73}, "Sn": {"coordination": 4.0, "bond_A": 2.045, "bader_charge_e": 2.04}, "N": {"coordination": 4.0, "bond_A": 1.942, "bader_charge_e": -1.68}}}, "r²SCAN": {"a_A": 3.183, "c_A": 5.182}, "PBEsol": {"a_A": 3.181, "c_A": 5.182}, "LDA": {"a_A": 3.152, "c_A": 5.137}, "gap_eV": {"r²SCAN+rVV10": 2.15, "r²SCAN": 2.15, "PBEsol": 1.69, "LDA": 1.89, "HSE06": 3.03}}, "layered hexagonal (held flat)": {"r²SCAN+rVV10": {"a_A": 3.292, "c_A": 4.757, "c_over_a": 1.445, "mean_u": 0.5, "least_and_most_buckling_of_a_column_A": [0.0, 0.0], "volume_per_cation_site_A3": 22.32, "by_element": {"Ga": {"coordination": 3.4, "bond_A": 1.929, "bader_charge_e": 1.7}, "Be": {"coordination": 3.0, "bond_A": 1.739, "bader_charge_e": 1.74}, "Sn": {"coordination": 4.3, "bond_A": 2.062, "bader_charge_e": 2.16}, "N": {"coordination": 3.4, "bond_A": 1.921, "bader_charge_e": -1.72}}}, "r²SCAN": {"a_A": 3.292, "c_A": 4.807}, "PBEsol": {"a_A": 3.297, "c_A": 4.774}, "LDA": {"a_A": 3.27, "c_A": 4.722}, "gap_eV": {"r²SCAN+rVV10": 1.73, "r²SCAN": 1.71, "PBEsol": 1.26, "LDA": 1.51, "HSE06": 2.56}, "last_filled_and_first_empty_levels'_shifts_from_the_wurtzite_phase_eV": {"HSE06": [0.47, 0.01]}}, "rock salt": {"search": "PET-MAD relaxed 67 starts, of which 66 kept this phase, and r²SCAN+rVV10 refined 8.", "r²SCAN+rVV10": {"a_A": 4.227, "volume_per_cation_site_A3": 18.88, "by_element": {"Ga": {"coordination": 5.9, "bond_A": 2.104, "bader_charge_e": 1.76}, "Sn": {"coordination": 6.0, "bond_A": 2.152, "bader_charge_e": 2.26}, "Be": {"coordination": 3.0, "bond_A": 1.71, "bader_charge_e": 1.73}, "N": {"coordination": 5.6, "bond_A": 2.087, "bader_charge_e": -1.78}}}, "r²SCAN": {"a_A": 4.237}, "PBEsol": {"a_A": 4.242}, "LDA": {"a_A": 4.203}, "gap_eV": {"r²SCAN+rVV10": 1.19, "r²SCAN": 1.2, "PBEsol": 0.73, "LDA": 0.74, "HSE06": 1.94}, "last_filled_and_first_empty_levels'_shifts_from_the_wurtzite_phase_eV": {"HSE06": [0.06, -1.02]}}, "zinc blende": {"search": "PET-MAD relaxed 51 starts, of which 51 kept this phase, and r²SCAN+rVV10 refined 2.", "r²SCAN+rVV10": {"a_A": 4.489, "volume_per_cation_site_A3": 22.61, "by_element": {"Ga": {"coordination": 4.0, "bond_A": 1.944, "bader_charge_e": 1.65}, "Sn": {"coordination": 4.0, "bond_A": 2.045, "bader_charge_e": 2.02}, "Be": {"coordination": 4.0, "bond_A": 1.822, "bader_charge_e": 1.73}, "N": {"coordination": 4.0, "bond_A": 1.942, "bader_charge_e": -1.67}}}, "r²SCAN": {"a_A": 4.498}, "PBEsol": {"a_A": 4.497}, "LDA": {"a_A": 4.456}, "gap_eV": {"r²SCAN+rVV10": 1.92, "r²SCAN": 1.92, "PBEsol": 1.48, "LDA": 1.67, "HSE06": 2.77}, "last_filled_and_first_empty_levels'_shifts_from_the_wurtzite_phase_eV": {"HSE06": [0.03, -0.22]}}}, "r²SCAN+rVV10_structure_of_the_wurtzite_phase": {"cell_A": [[9.528, 0.0, 0.0], [0.0, 11.002, 0.0], [0.0, 0.0, 10.342]], "fractional_positions": {"Ga": "0.0014 0.9998 0.9989; 0.1679 0.2482 0.9993; 0.0009 0.1660 0.2496; 0.1660 0.4148 0.2459; 0.0042 0.9995 0.5000; 0.1685 0.2411 0.5004; 0.9999 0.1662 0.7496; 0.1675 0.4143 0.7535; 0.9996 0.5000 0.9997; 0.1663 0.7521 0.9991; 0.0045 0.6669 0.2515; 0.1692 0.9195 0.2553; 0.9977 0.5000 0.5018; 0.1672 0.7585 0.5010; 0.0012 0.6667 0.7498; 0.1714 0.9198 0.7453; 0.3329 0.0013 0.9984; 0.4987 0.2508 0.9945; 0.3333 0.1644 0.2549; 0.4987 0.4103 0.2456; 0.4988 0.2427 0.5053; 0.3365 0.1673 0.7450; 0.3369 0.4977 0.9955; 0.4984 0.7534 0.9948; 0.3293 0.6675 0.2461; 0.4956 0.9233 0.2558; 0.4969 0.7604 0.5043; 0.3344 0.6660 0.7534; 0.4963 0.9214 0.7456; 0.6657 0.0007 0.9992; 0.8334 0.2491 0.9989; 0.6659 0.1663 0.2495; 0.8356 0.4127 0.2504; 0.6631 0.0005 0.5002; 0.8335 0.2485 0.5006; 0.6632 0.1710 0.7491; 0.8298 0.4161 0.7497; 0.6635 0.4957 0.9902; 0.8350 0.7511 0.9948; 0.8352 0.9212 0.2512; 0.6676 0.4952 0.5099; 0.8359 0.7519 0.5045; 0.6637 0.6628 0.7501; 0.8321 0.9184 0.7496", "Be": "0.3334 0.0021 0.5018; 0.5018 0.4131 0.7545", "Sn": "0.3359 0.4978 0.5058; 0.6659 0.6658 0.2498", "N": "0.0019 0.0000 0.1880; 0.1677 0.2489 0.1882; 0.9987 0.1658 0.4374; 0.1607 0.4114 0.4358; 0.9997 0.9994 0.6882; 0.1660 0.2500 0.6880; 0.0002 0.1664 0.9382; 0.1660 0.4162 0.9410; 0.9992 0.5007 0.1890; 0.1661 0.7525 0.1882; 0.0015 0.6676 0.4397; 0.1763 0.9234 0.4422; 0.0005 0.4995 0.6893; 0.1683 0.7493 0.6886; 0.0009 0.6665 0.9382; 0.1672 0.9171 0.9356; 0.3321 0.0010 0.1858; 0.4986 0.2467 0.1852; 0.3343 0.1575 0.4422; 0.5078 0.4106 0.4336; 0.3337 0.0024 0.6766; 0.4998 0.2608 0.6918; 0.3327 0.1661 0.9351; 0.4992 0.4150 0.9282; 0.3344 0.4998 0.1882; 0.4927 0.7560 0.1856; 0.3339 0.6728 0.4356; 0.4909 0.9237 0.4423; 0.3422 0.4951 0.7025; 0.4992 0.7509 0.6907; 0.3326 0.6668 0.9407; 0.4994 0.9186 0.9356; 0.6660 0.9990 0.1887; 0.8338 0.2484 0.1878; 0.6674 0.1666 0.4376; 0.8326 0.4170 0.4387; 0.6664 0.0023 0.6883; 0.8338 0.2499 0.6881; 0.6669 0.1667 0.9380; 0.8345 0.4160 0.9380; 0.6668 0.4914 0.1827; 0.8410 0.7538 0.1856; 0.6645 0.6662 0.4485; 0.8331 0.9164 0.4390; 0.6566 0.4945 0.6952; 0.8321 0.7492 0.6913; 0.6661 0.6667 0.9410; 0.8332 0.9176 0.9383"}}, "run_times": ["one phase's search with PET-MAD, and its r²SCAN+rVV10 relaxations in our DFT code, 6 runs (96 atoms): 110 to 407 s each on 8 vCPUs (AMD EPYC 9755, Intel Xeon).", "one route's r²SCAN+rVV10 relaxations and elastic bands in our DFT code, with starts and steps from PET-MAD (96 atoms): 846 s on 8 vCPUs (AMD EPYC 9755).", "r²SCAN+rVV10 single points in our DFT code, with a search for lower electronic states and Bader charges (96 atoms): 823 s on 8 vCPUs (AMD EPYC 9755).", "the phases, bands and saddle relaxed again in r²SCAN, in our DFT code, with steps from PET-MAD (96 atoms): 832 s on 8 vCPUs (AMD EPYC 9755).", "r²SCAN single points in our DFT code, with a search for lower electronic states (96 atoms): 214 s on 8 vCPUs (AMD EPYC 9755).", "the phases, bands and saddle relaxed again in PBEsol, in our DFT code, with steps from PET-MAD (96 atoms): 470 s on 8 vCPUs (AMD EPYC 9755).", "PBEsol single points in our DFT code, with a search for lower electronic states (96 atoms): 139 s on 8 vCPUs (AMD EPYC 9755).", "the phases, bands and saddle relaxed again in LDA, in our DFT code, with steps from PET-MAD (96 atoms): 567 s on 8 vCPUs (AMD EPYC 9755).", "LDA single points in our DFT code, with a search for lower electronic states (96 atoms): 129 s on 8 vCPUs (AMD EPYC 9755).", "HSE06 single points in our DFT code, with a search for lower electronic states (96 atoms): 56 s on one H100."]}